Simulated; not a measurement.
{"formula": "DyIr2B2", "space_group": "Fddd", "property": "orbital make-up of the electronic states", "method": {"name": "r²SCAN, with Löwdin's projections of the states", "program": "our DFT code", "known_error": "In our tests on 61 crystals, our DFT code and VASP agreed within 0.05 eV on a centre and 1 point on a share nine times in ten, but another choice of orbitals often changes a share by 10 to 60% of itself, and typically moves a centre by 0.1 eV, or by 0.3 for an early metal's d and 0.7 for a metal's p."}, "notes": ["Our DFT code projects the states on free atoms' orbitals, made orthogonal by Löwdin's method, and our own script averages over energy, so counts and shares are approximate.", "A shell's centre is the mean energy of the middle 80% of its filled states, over all its element's atoms, and its marks are the means around their 10% and 90% points. Its count includes its share of the bonds, so a formally empty shell has one too.", "Energies are from the Fermi level, and states are counted down to −12 eV, or −17 for Dy 5d and B 2p. A shell may have gaps between its marks, so its centre is a mean and needn't be a level. Weight in a distant band can pull a mark far out, and the centre too.", "Densities of states are of both spins, and are converged to about 5%, except beside narrow peaks and in dips. Those at the Fermi level are averaged over about 0.1 eV, so beside a steep edge they take in its tail.", "The rest of the states lies in shells that aren't named, such as most elements' outer s, or in no orbital, as between the atoms. Most metals' empty p shells aren't projected on, so their neighbours' counts and shares take in part of that weight.", "The d shell of Dy is wide enough to take in part of the neighbours' states, so its weight in the filled states and at the Fermi level can be too high.", "These states are calculated without spin–orbit coupling, which would split Ir 5d.", "The remaining notes are on the crystal's structure and ground state.", "Dy is calculated as trivalent, with its 4f electrons held in the core, so their moment and levels are left out. Its PAW file is pslibrary's, regenerated with an added f projector that was set by agreement with VASP.", "The ground state's values with spin–orbit coupling are our DFT code's without it, plus the changes that VASP finds in r²SCAN, since our DFT code can't add it with our PAW files that hold 4f electrons in the core."], "values": {"filled_shells": {"Dy 5d": {"electrons_per_atom": 1.9, "centre_eV": -3.51, "lower_mark_eV": -8.3, "upper_mark_eV": -0.3}, "Ir 5d": {"electrons_per_atom": 7.8, "centre_eV": -4.22, "lower_mark_eV": -7.4, "upper_mark_eV": -2.0}, "B 2p": {"electrons_per_atom": 2.5, "centre_eV": -4.67, "lower_mark_eV": -7.3, "upper_mark_eV": -1.5}}, "states_at_the_fermi_level_per_eV_per_atom": 0.41, "mean_states_per_eV_per_atom_in_ranges_from_the_fermi_level": {"−1.5 to 0 eV": 0.25, "−0.3 to 0 eV": 0.34, "0 to 0.3 eV": 0.49, "0 to 1.5 eV": 0.39}, "shares_at_the_fermi_level_percent": {"Dy 5d": 40, "Ir 5d": 28, "B 2p": 19, "the rest": 12}, "states_at_the_fermi_level_per_eV_per_atom_of_its_element": {"Dy 5d": 0.82, "Ir 5d": 0.28, "B 2p": 0.2}}, "structure": {"origin_choice": 2, "cell": {"a": 5.759, "b": 9.271, "c": 10.866}, "sites": [["Dy", "8a", 0.125, 0.125, 0.125], ["Ir", "16g", 0.125, 0.125, 0.4978], ["B", "16f", 0.125, 0.4445, 0.125]], "relaxed_in": "r²SCAN", "starting_structure": "a calculated one from the Materials Project"}, "ground_state": {"method": "r²SCAN", "program": "our DFT code", "energy_above_hull_meV_per_atom": 0, "magnetic_order_without_4f_moments": "none"}, "notes_on_the_results": {"notes": ["Within 1.5 eV of the Fermi level the density of states, per eV and atom and averaged over about 0.1 eV, is highest (0.52) at +0.15 eV. It stays above half of that from −0.42 to +1.33 eV. Within 1.5 eV of the Fermi level it is lowest (0.19) at −0.60 eV."]}, "run_times": {"this_property": ["Our DFT code, r²SCAN single point with density of states (10 atoms, 8×8×8 k-mesh, 15×15×15 k-mesh for the density of states): 25 s on 16 vCPUs (AMD EPYC)."]}}